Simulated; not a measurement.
{"formula": "V4O7", "space_group": "P-1", "property": "the gap and the moments in a hybrid functional", "method": {"name": "a hybrid functional, starting from the crystal as relaxed in r²SCAN+U (U = 1 eV on V)", "program": "dft", "settings": {"hybrid": "r2SCAN0"}, "run_in": "r²SCAN0", "as_run": ["The DFT code calculated the crystal as relaxed in r²SCAN+U, with no atom moved and in its magnetic order, in r²SCAN0, which has 25% exact exchange at every range, with the rest of exchange and correlation from r²SCAN."], "in_general": "Bands and any moments are made self-consistent in the hybrid from the ground state's magnetic order, with atoms held and without spin–orbit coupling. The less a crystal screens, the more exact exchange it needs. In our tests against 125 nonmagnetic solids' measured gaps, HSE06 was mostly nearer where PBE0 gave under 5 eV, which averaged 0.5 too wide. PBE0 was nearer above. Beyond 6.5 eV both fell short. The DFT code gives the levels and the moments, and our own scripts find the band edges among them."}, "notes": ["The DFT code calculated the crystal as relaxed in r²SCAN+U, with no atom moved and in its magnetic order, in r²SCAN0, which has 25% exact exchange at every range, with the rest of exchange and correlation from r²SCAN."], "structure": {"cell": {"a": 5.553, "b": 6.854, "c": 6.966, "alpha": 63.31, "beta": 71.54, "gamma": 76.48}, "sites": [["V", "2i", 0.193, 0.0972, 0.2565], ["V", "2i", 0.1868, 0.102, 0.7542], ["V", "2i", 0.2754, 0.6319, 0.5925], ["V", "2i", 0.2776, 0.6259, 0.0893], ["O", "2i", 0.03, 0.1689, 0.0155], ["O", "2i", 0.0852, 0.4001, 0.2513], ["O", "2i", 0.1656, 0.7726, 0.302], ["O", "2i", 0.2008, 0.944, 0.5727], ["O", "2i", 0.3576, 0.3294, 0.5929], ["O", "2i", 0.4041, 0.525, 0.8496], ["O", "2i", 0.4528, 0.8902, 0.8708]], "relaxed_in": "r²SCAN+U (U = 1 eV on V)", "starting_structure": "a measured one from the Crystallography Open Database"}, "values": {"band_gap_by_r²SCAN0_in_eV": 2.79}, "notes_on_the_results": {"notes": ["Band gap (r²SCAN0): 2.79 eV, indirect, from the zone-boundary point k = (0, 0, 0.5) to the zone-boundary point k = (0.5, 0, 0). Both edges belong to the majority spin. The least direct gap within one spin is 2.88 eV, at the zone-boundary point k = (0, 0, 0.5). r²SCAN+U's own gap is 0.28 eV, and its least direct gap within one spin is 0.40 eV. Here k is in the reciprocal axes of the conventional cell.", "Moments in r²SCAN0: V1 1.49 (1.43 before), V2 0.83 (0.89 before), V3 1.49 (1.43 before), V4 0.88 (0.96 before) μB, with a net moment of 6.00 μB per formula unit."]}, "run_times": {"this_calculation": ["r²SCAN0 single point (22 atoms, 36 k-points, spin-polarised): 4.9 min on 16 vCPUs (AMD EPYC).", "r²SCAN0 single point with band energies, 2 runs (22 atoms, 36 k-points, bands at 7 k-points, spin-polarised): 8.0 to 13 min each on 16 vCPUs.", "Together these used 6.8 vCPU-hours."]}}